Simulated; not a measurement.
{"formula": "Cs2AgInCl6", "space_group": "Fm-3m", "property": "band gap under pressure", "method": {"name": "r²SCAN+rVV10, from cells of slightly less and more volume with the shape and atoms relaxed, at 0 K", "program": "dft", "known_error": "In our tests of r²SCAN on nine mostly stiff crystals without moments, the gap's dE/d ln V was on average 1.0 eV from the measured one and its dE/dP 7 meV per GPa, though a soft crystal's error per GPa can be many times that."}, "notes": ["The remaining notes are on the crystal's structure and ground state.", "r²SCAN+rVV10 puts Cu's and Ag's filled d levels too high, so such a compound's gap is typically 1 to 2 eV too narrow, and can close."], "values": {"gap_slope_with_pressure_meV_per_GPa": -36.5, "gap_slope_with_log_volume_eV": 1.25, "least_direct_gap_slope_with_log_volume_eV": 1.25, "hydrostatic_bulk_modulus_GPa": 34.2}, "structure": {"cell": {"a": 10.423}, "sites": [["Cs", "8c", 0.25, 0.25, 0.25], ["Ag", "4a", 0, 0, 0], ["In", "4b", 0.5, 0.5, 0.5], ["Cl", "24e", 0.2576, 0, 0]], "relaxed_in": "r²SCAN+rVV10", "starting_structure": "a measured one from the Crystallography Open Database"}, "ground_state": {"method": "r²SCAN+rVV10", "program": "dft", "energy_above_hull_meV_per_atom": 0, "band_gap_eV": 1.54, "magnetic_order": "none"}, "notes_on_the_results": {"notes": ["With 2% less and more volume (steps of 0.02 in ln V), and the shape and atoms relaxed, the pressure changes by +0.72 and −0.65 GPa, which is a bulk modulus of 34.2 GPa.", "The r²SCAN+rVV10 gap changes by −23 meV when squeezed and by +27 meV when stretched, so dE/d ln V is 1.25 eV and dE/dP is −36.5 meV per GPa.", "The gap stays direct, so the least direct gap has nearly the same slope."]}, "run_times": {"this_property": ["r²SCAN+rVV10 relaxation in a fixed cell, 3 runs (10 atoms, 5×5×5 k-mesh): from 13 s (2 steps) to 16 s (3 steps) on 4 vCPUs (AMD EPYC), summing to 44 s.", "r²SCAN+rVV10 single point with band energies, 3 runs (10 atoms, bands at 8 k-points): from 8 s (4×4×4 k-mesh) to 8 s (3×3×3 k-mesh) on 4 vCPUs (AMD EPYC), summing to 24 s.", "Together these used 4.5 vCPU-minutes."]}}